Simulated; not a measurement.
{"formula": "UVB4", "space_group": "Pbam", "property": "electric field gradients and quadrupole couplings", "method": {"name": "r²SCAN", "program": "dft", "known_error": "In our tests on 74 crystals, none a known magnet or with a U, 83 quadrupole couplings lay typically 10% from the measured ones, but small ones can be far off, and in four salts with nearly degenerate d orbitals Fe's Mössbauer splittings were mostly 1.6 to 3 times too large."}, "notes": ["The gradients are for atoms at rest. Vzz is the tensor's principal value of largest size. A coupling is the size of eQVzz/h, for the isotope's tabulated quadrupole moment Q (Stone, IAEA, INDC(NDS)-0833, 2021). A site's number counts its element's sites in the structure's order.", "Spin–orbit coupling is left out, which can move the gradients at and beside U. In our tests it moved some heavy elements' by next to nothing, and Bi's in Bi₂Se₃ by over half.", "The gradients are those of the magnetic state, whose order, uneven filling of the orbitals or slight distortion can give a site a gradient or an asymmetry that the structure's symmetry forbids. Where it makes a site's atoms differ, the largest is given. An NQR line leaves out the hyperfine field of that order, which would split it.", "The remaining notes are on the crystal's structure and ground state.", "A real form can lie above another if it is made at high pressure or temperature. DFT can also misrank two forms, as r²SCAN puts rutile above anatase, and hcp Co above bcc.", "A partly filled 5f shell has several states in r²SCAN, and a calculation can end in one that is up to 0.1 eV per atom above the lowest, with another gap and another ranking of the magnetic orders. In our tests, r²SCAN's volumes for metals with moments on uranium ran from 4% too small to 7% too large.", "DFT can miss strong correlation in the 5f bands of uranium, so the real states at the Fermi level may be quite different.", "r²SCAN can give a metal moments that are too large, or that the real one lacks, and can choose the wrong order."], "caution": "Some of these results are doubtful; see the notes after them.", "values": {"sites": {"U": {"Vzz_1e21_V_per_m2": null}, "V": {"Vzz_1e21_V_per_m2": -2.64, "asymmetry": 0.83, "isotope": "51V", "quadrupole_coupling_size_MHz": 3.32, "highest_NQR_line_MHz": 0.658}, "B1": {"Vzz_1e21_V_per_m2": -0.24, "asymmetry": 0.19, "Vzz_axis": "at 24° to its shortest bond (to B)", "isotope": "11B", "quadrupole_coupling_size_MHz": 0.235, "highest_NQR_line_MHz": 0.118}, "B2": {"Vzz_1e21_V_per_m2": 0.25, "asymmetry": 0.25, "Vzz_axis": "along c", "isotope": "11B", "quadrupole_coupling_size_MHz": 0.249, "highest_NQR_line_MHz": 0.126}, "B3": {"Vzz_1e21_V_per_m2": -0.27, "asymmetry": 0.27, "Vzz_axis": "at 28° to its shortest bond (to B)", "isotope": "11B", "quadrupole_coupling_size_MHz": 0.269, "highest_NQR_line_MHz": 0.136}, "B4": {"Vzz_1e21_V_per_m2": 0.26, "asymmetry": 0.12, "Vzz_axis": "at 86° to its shortest bond (to B)", "isotope": "11B", "quadrupole_coupling_size_MHz": 0.253, "highest_NQR_line_MHz": 0.127}}}, "structure": {"cell": {"a": 5.919, "b": 11.467, "c": 3.554}, "sites": [["U", "4g", 0.1267, 0.1505, 0], ["V", "4g", 0.1268, 0.4151, 0], ["B", "4h", 0.026, 0.692, 0.5], ["B", "4h", 0.1151, 0.5465, 0.5], ["B", "4h", 0.1345, 0.9662, 0.5], ["B", "4h", 0.2166, 0.8131, 0.5]], "relaxed_in": "r²SCAN", "starting_structure": "a calculated one from the Materials Project"}, "ground_state": {"method": "r²SCAN", "program": "dft", "energy_above_hull_meV_per_atom": 36, "magnetic_order": "antiferromagnetic"}, "notes_on_the_results": {"notes": ["In 10²¹ V/m², Vzz comes out as −10.4 (asymmetry 0.08) at U. That isn't given as a value, since the f shell may be partly filled, and this calculation can't be relied on for which of its orbitals are filled.", "By Löwdin's projections, B2's p orbital along the axis of Vzz holds 0.90 electrons, and the two across it 0.84 each on average; B3's p orbital along the axis of Vzz holds 0.83 electrons, and the two across it 0.84 each on average; B4's p orbital along the axis of Vzz holds 0.79 electrons, and the two across it 0.86 each on average. These counts move charge from anions to cations, so they compare only between sites with like neighbours, and to about 0.03 electron. In our tests an imbalance of under 0.2 electron followed the gradient poorly.", "At V, a coarser mesh of k-points may change the gradient by up to a quarter, or by 0.04 × 10²¹ V/m² where it is small.", "Where the asymmetry is near 1, Vzz's sign and axis say little.", "The remaining notes are on the crystal's structure and ground state.", "The crystal lies 36 meV per atom above another structure of this formula, one built by analogy with a form of ScVB₄, in space group P6/mmm.", "The ground state's moments on uranium are the spins alone, without the orbital moments that spin–orbit coupling brings. The real moments on uranium, and their order, may be quite different, and in many such metals they vanish."]}, "run_times": {"this_property": ["r²SCAN single point with electric field gradients, 2 runs (48 atoms, spin-polarised): 82 s (108 k-points) and 2.5 min (224 k-points) on 16 vCPUs (AMD EPYC).", "r²SCAN single point (48 atoms, 180 k-points, spin-polarised): 2.6 min on 16 vCPUs (AMD EPYC).", "Together these used 1.7 vCPU-hours."]}}